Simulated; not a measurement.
{"formula": "KNaPuF6", "space_group": "P-31c", "property": "magnetic ground state among collinear orders", "method": {"name": "r²SCAN+U (U = 1 eV on Pu)", "program": "dft", "known_error": "Our tests don't give its error for the magnetic order of a compound of Np or Pu, and it can choose the wrong order, or give one to a crystal that really has none."}, "notes": ["The moments are spins alone, and a site's is that within a sphere whose radius is about 0.4 of its atom's shortest bond.", "The values with spin–orbit coupling rest on a further run, with no atom moved and the spins started along c. All the others leave it out. A small change in an actinide's spin doesn't show that the coupling matters little.", "The moments on plutonium are the spins alone, without the orbital moment, which opposes the spin and is usually as large or larger. The real moments on plutonium, and their order, may be quite different, or they may vanish.", "This is the lowest state found from ten collinear starts.", "With spin–orbit coupling a gap in r²SCAN+U is usually too narrow, so it needn't be nearer the real one than the gap without."], "caution": "Some of these results are doubtful; see the notes after them.", "structure": {"cell": {"a": 6.025, "c": 10.626}, "sites": [["K", "2b", 0, 0, 0], ["Na", "2c", "1/3", "2/3", 0.25], ["Pu", "2d", "2/3", "1/3", 0.25], ["F", "12i", 0.0173, 0.3727, 0.6429]], "relaxed_in": "r²SCAN+U (U = 1 eV on Pu)", "starting_structure": "a calculated one from the Alexandria database"}, "values": {"magnetic_order": "ferromagnetic", "kind_of_order_is_decided_in_this_method": false, "net_moment_μB_per_formula_unit": 4.0, "magnetisation_T": 0.28, "site_moments_μB": {"Pu": 3.51}, "with_spin_orbit": {"sizes_of_spin_moments_μB": {"Pu": 3.36}, "net_spin_moment_μB_per_formula_unit": 3.86}, "without_it_on_the_same_k_points": {"sizes_of_spin_moments_μB": {"Pu": 3.51}, "net_spin_moment_μB_per_formula_unit": 4.0}}, "ground_state": {"method": "r²SCAN+U", "program": "dft", "energy_above_hull_meV_per_atom": 99}, "notes_on_the_results": {"notes": ["The lowest orders that were compared lie within 1 meV per magnetic atom of each other, so in this method the crystal would order only below about 10 K, if at all, unless other pairs of spins couple more strongly.", "The crystal lies 99 meV per atom above another structure of this formula, one built by analogy with a form of KNaThF₆, in space group P-3.", "The magnetic order is undecided, since the lowest states are too close to rank with confidence. One of them has opposed spins and no net moment, and the values are for another.", "An order of the f orbitals strains the crystal by up to 1.5% and shifts atoms by up to 0.05 Å, which is averaged out in the structure that is given.", "The electrons with a U may settle in several states, and this is the lowest that a search found in this cell. The orbitals with a U have less symmetry than the starting structure, and the atoms were free to follow. An order of f orbitals can distort a crystal far more here than it really does. A run that starts from free atoms' orbitals, with high parallel spins, ends instead in another insulating state. That lies 14 meV per atom above the lowest state that a search of the orbitals finds, with both on a starting guess that a learned potential had relaxed and DFT hadn't."]}}